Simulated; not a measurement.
{"material": "amorphous SiO₂/largely crystalline HfO₂ with an oxide layer of 50% Al and 50% In", "family": "dipole layers between amorphous silica and largely crystalline hafnia", "design": {"dopant": "Al", "codopant": "In", "share": 50}, "added_cations_1e14_per_cm2": {"Al": 3.63, "In": 3.63}, "method": "Learned potentials made this structure. NEP89 quenched the two films, and PET-MAD relaxed them, and then, with every mass set to 25 u, melted the middle of the stack at 5000 K, held it at 3200 K for 4.5 ps, cooled it to 1400 K in 9 ps and then to 100 K, and relaxed it. r²SCAN at 500 eV (PAW, Γ point, dipole correction) then relaxed it for up to 12 steps, towards 0.12 eV/Å. Atoms tagged 0 stayed where the potentials put them, and those tagged 2 moved as one body. The undoped stacks' and crystalline oxides' values were calculated beforehand in the DFT code, with the same PAW files. A threshold shift is the vacuum step of a blank, which is the same stack with a layer of HfO₂, less this stack's.", "check_against_measurements": "This method missed its check: for six elements, differences between mean shifts were 0.32 V off, where 0.25 was allowed and predicting no change gives 0.44. That supports a large change's direction, and not its size. The other quantities are unchecked. Measured with Al alone, in other stacks: +40 mV for each 10¹⁴/cm² (Suarez-Segovia et al., IEEE Electron Device Letters), and +0.12 V for 0.56 nm of its oxide (Zheng et al., IEEE Transactions on Electron Devices, 2022). No measured shift was compared for In.", "limits": "There is no silicon channel, gate metal or fixed charge, and the layer was put at the interface by hand. The potentials have no explicit long-range electrostatics. PET-MAD's energies favour large dipoles more than r²SCAN's do, so it probably exaggerates differences between layers. The slab's free faces can set its gap. The melt's height is fixed by an assumed volume for each oxide, which the added thickness mostly repeats.", "note": "This is one small glass. Its step scatters from glass to glass by 0.6 to 1.2 V, depending on the layer, so only the mean of many is a prediction. A state's shares are as the DFT code divides it among the atoms, and another division would give other shares.", "zero_of_the_shifts": "The blank only adds HfO₂ to HfO₂, which should shift nothing, yet its vacuum step lies 0.26 ± 0.05 V from that of the stack with no layer, for an unknown cause. So the zero of these shifts is unsure by about that much, and those from the blank were mostly more negative than the measured ones.", "threshold_shift_of_all_cells_V": {"mean": 0.037, "standard_error": 0.075, "cells": 128, "mean_from_the_stack_with_no_layer": 0.302}, "r2SCAN": {"vacuum_step_hafnia_less_silica_eV": -3.338, "slab_gap_eV": 2.779, "highest_filled_state_shares": {"Si": 0.04, "O": 0.95, "Hf": 0.0, "In": 0.02, "Al": 0.0}, "lowest_empty_state_shares": {"Si": 0.0, "O": 0.49, "Hf": 0.29, "In": 0.22, "Al": 0.0}, "threshold_shift_V": 2.091, "largest_force_left_eV_per_angstrom": 0.084, "dopants": {"Al": {"effective_coordination_number": 3.82, "oxygen_bond_angstrom": 1.755, "share_of_its_oxygens_on_Si": 0.38, "share_of_its_oxygens_on_Hf": 0.69}, "In": {"effective_coordination_number": 4.19, "oxygen_bond_angstrom": 2.067, "share_of_its_oxygens_on_Si": 0.5, "share_of_its_oxygens_on_Hf": 0.56}}, "Si_O_Si_bridges": 40, "oxygens_on_one_Si": 16, "O_O_bonds": 0}, "structure_from_the_learned_potentials": {"cell_angstrom": [10.5, 10.5, 29.0], "elements": "Si O O O O O O Si O Si O O Si O Si Si O O O O O O O Si O Si Si Si O Si O O Si O Si O O O Si Si O O O O O O Si Si O O O O O O Si Si O O O O O Si Si O O O O Si O Si O Si Hf O O Hf O O Hf Hf Hf O O Hf O O Hf O O O O O O Hf Hf O O Hf O O O O O O O O Hf O O Hf O O Hf Hf O O Hf O O O O O O Hf O Hf O O O Hf O O O Hf Hf Hf Hf O O O O O Hf Hf O O O O In In Al O Al O In O O O O In Al O Al O", "tags": "11101010101011101001100101010110001111101001011000011100110100110100000121111222111222112121221211121112111222122122121122212111121221212121222211111111111111111111", "positions_angstrom": [[5.77, 4.885, 10.092], [10.232, 2.536, 11.94], [4.413, 8.043, 19.42], [4.388, 4.452, 6.226], [3.688, 2.718, 14.447], [7.135, 4.186, 6.159], [2.545, 4.985, 13.879], [8.097, 5.47, 6.534], [4.827, 3.933, 10.934], [2.338, 1.19, 5.97], [6.424, 1.365, 9.948], [5.652, 2.505, 7.603], [5.982, 7.57, 9.692], [7.53, 7.148, 9.622], [2.47, 3.39, 13.625], [0.326, 8.301, 8.595], [7.685, 10.247, 12.103], [5.387, 7.601, 8.204], [7.51, 8.94, 7.137], [8.762, 2.912, 14.242], [4.414, 5.792, 15.618], [2.685, 3.723, 7.938], [7.8, 0.941, 7.728], [2.87, 5.481, 15.408], [9.202, 10.196, 5.582], [10.026, 2.258, 13.51], [0.176, 9.542, 5.913], [4.787, 2.539, 15.656], [9.549, 5.746, 5.833], [1.05, 3.192, 11.223], [9.65, 5.916, 10.498], [5.148, 8.707, 5.942], [6.307, 1.23, 8.375], [0.181, 9.492, 7.527], [1.618, 8.661, 11.146], [4.938, 0.276, 12.139], [9.578, 8.542, 9.568], [0.766, 9.978, 11.556], [8.306, 5.733, 9.652], [5.132, 10.328, 6.198], [2.278, 4.177, 16.298], [1.743, 5.409, 5.998], [5.978, 4.854, 8.44], [5.217, 6.386, 10.475], [0.517, 6.892, 7.805], [3.314, 1.598, 9.6], [4.07, 9.458, 12.862], [0.481, 6.482, 6.231], [0.49, 7.967, 5.445], [2.345, 2.781, 5.513], [3.814, 0.568, 5.653], [5.988, 9.026, 10.391], [1.672, 8.438, 9.536], [2.403, 2.746, 12.132], [2.765, 4.144, 6.368], [6.256, 7.944, 6.873], [7.352, 4.718, 10.502], [3.119, 8.831, 11.737], [8.501, 5.274, 8.11], [0.958, 2.892, 14.258], [6.557, 0.323, 5.535], [7.849, 10.387, 6.466], [6.225, 9.677, 11.84], [1.085, 4.758, 11.548], [1.267, 0.123, 5.341], [1.029, 2.75, 9.692], [5.297, 0.058, 7.824], [2.272, 2.344, 8.683], [1.971, 1.234, 7.554], [5.749, 4.013, 7.049], [7.004, 6.656, 6.254], [0.062, 5.99, 11.836], [10.02, 2.187, 23.224], [1.715, 2.362, 18.236], [7.114, 3.993, 19.989], [0.404, 5.637, 19.64], [7.294, 0.457, 19.968], [3.622, 3.936, 23.651], [2.18, 7.434, 22.129], [4.771, 5.684, 23.217], [3.017, 4.073, 18.368], [7.174, 1.992, 17.792], [1.862, 7.508, 20.036], [10.018, 5.686, 23.233], [6.02, 5.685, 21.632], [6.062, 0.434, 23.598], [8.349, 0.284, 17.926], [3.435, 9.2, 17.036], [8.87, 7.437, 23.659], [2.142, 6.83, 15.914], [8.874, 0.443, 23.659], [1.979, 0.068, 19.826], [8.871, 3.935, 23.654], [4.769, 9.182, 23.223], [0.562, 9.143, 19.544], [0.77, 9.179, 21.647], [7.279, 5.984, 14.865], [7.575, 2.274, 15.73], [9.813, 4.084, 19.312], [0.813, 3.938, 23.597], [7.054, 7.334, 19.883], [9.557, 6.716, 16.214], [1.951, 4.093, 20.082], [3.298, 9.183, 21.835], [9.696, 7.314, 19.252], [9.346, 9.124, 17.085], [2.998, 7.44, 18.19], [8.549, 2.187, 21.835], [0.814, 0.436, 23.597], [7.435, 7.436, 22.126], [4.215, 5.76, 18.31], [3.622, 7.434, 23.65], [10.021, 9.186, 23.234], [5.915, 5.565, 19.467], [8.548, 9.188, 21.848], [3.294, 5.685, 21.834], [9.466, 9.708, 14.989], [0.777, 2.185, 21.642], [4.68, 3.65, 19.469], [5.826, 1.421, 15.178], [0.768, 5.689, 21.646], [3.301, 2.183, 21.841], [6.063, 3.941, 23.598], [6.085, 2.218, 19.493], [3.623, 0.432, 23.654], [5.864, 9.279, 19.594], [0.911, 7.367, 11.848], [8.004, 0.338, 15.84], [4.849, 0.538, 19.238], [7.436, 0.437, 22.131], [6.821, 5.967, 17.597], [8.547, 5.687, 21.844], [6.062, 7.431, 23.593], [8.265, 7.457, 17.855], [7.433, 3.938, 22.126], [0.991, 2.41, 16.347], [4.769, 2.184, 23.23], [9.887, 0.346, 19.255], [6.023, 2.191, 21.647], [8.768, 8.282, 13.97], [0.812, 7.437, 23.607], [6.023, 9.18, 21.64], [2.184, 3.934, 22.125], [2.185, 0.433, 22.126], [9.665, 2.0, 16.876], [5.515, 8.674, 12.944], [4.076, 2.365, 17.115], [0.836, 8.915, 15.216], [4.72, 1.959, 10.92], [0.141, 2.278, 19.629], [2.426, 9.624, 15.599], [10.089, 0.7, 13.854], [6.09, 5.503, 15.943], [5.966, 3.717, 15.892], [3.132, 0.575, 18.081], [9.794, 5.81, 13.233], [3.357, 9.834, 14.196], [1.179, 8.418, 17.802], [1.885, 0.704, 16.205], [9.332, 9.74, 11.127], [0.595, 7.571, 16.347], [7.062, 9.139, 17.984], [8.802, 6.583, 14.444], [1.673, 5.734, 18.163]]}, "structure_after_r2SCAN": {"cell_angstrom": [10.5, 10.5, 29.0], "elements": "Si O O O O O O Si O Si O O Si O Si Si O O O O O O O Si O Si Si Si O Si O O Si O Si O O O Si Si O O O O O O Si Si O O O O O O Si Si O O O O O Si Si O O O O Si O Si O Si Hf O O Hf O O Hf Hf Hf O O Hf O O Hf O O O O O O Hf Hf O O Hf O O O O O O O O Hf O O Hf O O Hf Hf O O Hf O O O O O O Hf O Hf O O O Hf O O O Hf Hf Hf Hf O O O O O Hf Hf O O O O In In Al O Al O In O O O O In Al O Al O", "tags": "11101010101011101001100101010110001111101001011000011100110100110100000121111222111222112121221211121112111222122122121122212111121221212121222211111111111111111111", "positions_angstrom": [[5.755, 4.847, 10.09], [10.234, 2.341, 11.972], [4.395, 7.799, 19.396], [4.388, 4.452, 6.226], [3.681, 2.48, 14.448], [7.135, 4.186, 6.159], [2.556, 4.764, 13.908], [8.097, 5.47, 6.534], [4.828, 3.88, 10.938], [2.338, 1.19, 5.97], [6.441, 1.328, 9.956], [5.652, 2.505, 7.603], [5.958, 7.528, 9.697], [7.51, 7.111, 9.682], [2.464, 3.175, 13.638], [0.326, 8.301, 8.595], [7.646, 10.141, 12.172], [5.387, 7.601, 8.204], [7.51, 8.94, 7.137], [8.775, 2.727, 14.292], [4.398, 5.58, 15.682], [2.685, 3.723, 7.938], [7.8, 0.941, 7.728], [2.864, 5.231, 15.44], [9.202, 10.196, 5.582], [10.028, 2.063, 13.54], [0.176, 9.542, 5.913], [4.774, 2.255, 15.649], [9.549, 5.746, 5.833], [1.027, 3.047, 11.236], [9.642, 5.848, 10.513], [5.148, 8.707, 5.942], [6.307, 1.23, 8.375], [0.181, 9.492, 7.527], [1.541, 8.568, 11.2], [4.894, 0.204, 12.165], [9.527, 8.485, 9.514], [0.611, 9.818, 11.654], [8.293, 5.696, 9.658], [5.132, 10.328, 6.198], [2.3, 3.913, 16.319], [1.743, 5.409, 5.998], [5.978, 4.854, 8.44], [5.188, 6.344, 10.472], [0.517, 6.892, 7.805], [3.32, 1.609, 9.602], [4.021, 9.396, 12.884], [0.481, 6.482, 6.231], [0.49, 7.967, 5.445], [2.345, 2.781, 5.513], [3.814, 0.568, 5.653], [5.953, 8.977, 10.421], [1.627, 8.43, 9.585], [2.381, 2.58, 12.136], [2.765, 4.144, 6.368], [6.256, 7.944, 6.873], [7.337, 4.677, 10.504], [3.038, 8.792, 11.785], [8.501, 5.274, 8.11], [0.964, 2.684, 14.29], [6.557, 0.323, 5.535], [7.849, 10.387, 6.466], [6.176, 9.593, 11.882], [1.043, 4.6, 11.591], [1.267, 0.123, 5.341], [1.004, 2.676, 9.692], [5.297, 0.058, 7.824], [2.272, 2.344, 8.683], [1.971, 1.234, 7.554], [5.749, 4.013, 7.049], [7.004, 6.656, 6.254], [0.052, 5.863, 11.844], [10.006, 1.9, 23.24], [1.706, 2.105, 18.248], [7.102, 3.706, 20.011], [0.399, 5.365, 19.655], [7.286, 0.18, 19.986], [3.608, 3.649, 23.666], [2.166, 7.148, 22.145], [4.757, 5.397, 23.233], [3.011, 3.796, 18.383], [7.152, 1.72, 17.805], [1.861, 7.226, 20.052], [10.004, 5.4, 23.248], [6.006, 5.398, 21.648], [6.048, 0.147, 23.614], [8.334, 0.018, 17.935], [3.39, 8.922, 17.026], [8.857, 7.151, 23.675], [2.108, 6.56, 15.954], [8.86, 0.156, 23.675], [1.958, -0.204, 19.851], [8.858, 3.648, 23.67], [4.755, 8.895, 23.238], [0.544, 8.86, 19.561], [0.756, 8.893, 21.663], [7.275, 5.663, 14.899], [7.57, 2.046, 15.749], [9.814, 3.808, 19.363], [0.799, 3.651, 23.613], [7.035, 7.057, 19.92], [9.53, 6.446, 16.253], [1.957, 3.822, 20.104], [3.284, 8.896, 21.851], [9.677, 7.046, 19.281], [9.335, 8.867, 17.092], [2.981, 7.165, 18.181], [8.536, 1.901, 21.851], [0.8, 0.15, 23.613], [7.422, 7.15, 22.141], [4.201, 5.489, 18.362], [3.608, 7.148, 23.665], [10.007, 8.899, 23.25], [5.915, 5.284, 19.474], [8.535, 8.902, 21.864], [3.28, 5.398, 21.85], [9.441, 9.471, 14.99], [0.763, 1.899, 21.657], [4.682, 3.355, 19.45], [5.846, 1.186, 15.133], [0.754, 5.403, 21.661], [3.287, 1.897, 21.856], [6.049, 3.655, 23.613], [6.078, 1.932, 19.501], [3.609, 0.146, 23.669], [5.855, 8.999, 19.608], [0.94, 7.212, 11.875], [8.013, 0.118, 15.87], [4.832, 0.255, 19.26], [7.422, 0.151, 22.147], [6.805, 5.707, 17.619], [8.534, 5.401, 21.86], [6.048, 7.144, 23.609], [8.265, 7.19, 17.861], [7.419, 3.651, 22.141], [0.958, 2.151, 16.358], [4.755, 1.898, 23.246], [9.875, 0.055, 19.264], [6.009, 1.904, 21.663], [8.651, 8.049, 14.062], [0.798, 7.15, 23.623], [6.009, 8.894, 21.656], [2.17, 3.648, 22.14], [2.172, 0.147, 22.142], [9.648, 1.78, 16.946], [5.452, 8.591, 12.973], [4.057, 2.033, 17.101], [0.806, 8.647, 15.217], [4.733, 1.902, 10.92], [0.132, 1.985, 19.625], [2.382, 9.387, 15.599], [10.09, 0.523, 13.948], [6.067, 5.23, 15.968], [5.92, 3.451, 15.952], [3.114, 0.289, 18.09], [9.8, 5.656, 13.252], [3.332, 9.746, 14.245], [1.149, 8.127, 17.828], [1.791, 0.42, 16.263], [9.21, 9.704, 11.016], [0.564, 7.317, 16.352], [7.056, 8.86, 18.005], [8.757, 6.34, 14.456], [1.66, 5.444, 18.181]]}, "run_times": ["melt and quench of 2 cells with the learned potential PET-MAD, 64 runs (164 atoms): 1,983 to 5,738 s each on 4 vCPUs (AMD EPYC, Intel Xeon).", "r²SCAN relaxation, 128 runs (164 atoms): 97 to 1,461 s each on 16 vCPUs (AMD EPYC, Intel Xeon).", "HSE06 single point, 4 runs (164 atoms): 412 to 609 s each on 16 vCPUs (AMD EPYC)."]}